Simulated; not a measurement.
{"material": "amorphous Be₀.₇La₀.₃O₁.₁₅ on GaN", "family": "amorphous insulators on GaN and silicon carbide", "design": {"channel": "GaN", "host": "Be", "guest": "La", "share": 0.3, "nitrogen": 0}, "what": "one periodic stack of amorphous Be₀.₇La₀.₃O₁.₁₅ and GaN(0001), with two interfaces", "formula": "Be42Ga120La18H18N120O78", "method": "Quenched from the melt with the learned potential PET-MAD, and partly relaxed in r²SCAN with the channel's inner planes held. The barriers use this stack's line-up, HSE06 edges for the channel, and dielectric-dependent PBE0 edges for the vibrating glass. The channel is two mirrored halves, whose backs are capped with hydrogen and face each other across a gap.", "check_against_measurements": {"summary": "Barriers for holes were compared with 18 photoemission values from three groups, mostly of simple oxides on GaN. A change of insulator within one group's values was 0.63 eV off, against 1.03 eV for predicting no change, but among the metal oxides alone it was hardly better than predicting no change. Barriers for electrons failed the same check (1.6 eV off, no better than no change), and oxynitrides, the interface's own dipole and the other properties are unchecked.", "properties": {"barrier for holes": {"bar": "missed, with an error in a change of 0.63 eV, where 0.5 was allowed and predicting no change gives 1.03", "least_change_taken_as_resolved": "0.65 eV"}}, "failed": {"barrier for electrons": "an error in a change of 1.63 eV, against a bar of 0.50 and 1.60 for predicting no change"}}, "known_limit": "Against 12 measured cases on GaN and SiC, ten of this method's conduction edges were within about 0.8 eV, as often high as low. MgO's was about 3 eV too low, and that of an oxide of Al and Ti 1.5 eV too high. So a change in the barrier for electrons between insulators was no better than predicting none.", "caveats": ["By our own rule, a cell is partly crystallised if its cations' strongest Bragg peak is over half a perfect crystal's. Glassy ones have 0.15 to 0.4 of it, and some lie between.", "The hybrid's gaps of these glasses can miss those of real films by about 2 eV either way. Silica's is 9.9 eV against a measured 8.9 (Afanas'ev and Stesmans, 2000), and MgO's barriers on GaN are 2.3 eV for holes and 0.1 for electrons, against a measured 1.2 and 2.8 (Supardan and colleagues, 2019)."], "quench_ps": 14.1, "partly_crystallised": false, "strongest_bragg_peak_of_the_cations": 0.153, "barriers_ev": {"electrons": 2.319, "holes": 1.106}, "r2scan_gap_at_one_k_point_ev": 2.087, "largest_force_left_ev_angstrom": 0.051, "structure_from_learned_potential": {"lattice_angstrom": [[9.567, 5.524, 0.0], [-9.567, 5.524, 0.0], [0.0, 0.0, 45.076]], "sites_fractional": [["Ga", 0.9961, 0.5022, 0.62], ["Ga", 0.1665, 0.8333, 0.6194], ["Ga", 0.0019, 0.9971, 0.6194], ["Ga", 0.1665, 0.3306, 0.6247], ["Ga", 0.3251, 0.6624, 0.6217], ["Ga", 0.3303, 0.1659, 0.6238], ["Ga", 0.4964, 0.4958, 0.6229], ["Ga", 0.6663, 0.8335, 0.6196], ["Ga", 0.4964, 0.9939, 0.6224], ["Ga", 0.6694, 0.3308, 0.6235], ["Ga", 0.8242, 0.6575, 0.6221], ["Ga", 0.8376, 0.1616, 0.6244], ["N", 0.164, 0.6654, 0.6062], ["N", 0.3364, 0.0044, 0.608], ["N", 0.1675, 0.1671, 0.6077], ["N", 0.3311, 0.4983, 0.6089], ["N", 0.4945, 0.8277, 0.608], ["N", 0.5004, 0.3298, 0.6096], ["N", 0.6614, 0.6629, 0.6082], ["N", 0.8351, 0.9982, 0.6066], ["N", 0.6677, 0.161, 0.6103], ["N", 0.8278, 0.4957, 0.6068], ["N", 0.9935, 0.8246, 0.6078], ["N", 0.0005, 0.3333, 0.6098], ["Ga", 0.1666, 0.6664, 0.5637], ["Ga", 0.3345, 0.0018, 0.5646], ["Ga", 0.1676, 0.1677, 0.5647], ["Ga", 0.3329, 0.4997, 0.5653], ["Ga", 0.4988, 0.8326, 0.5645], ["Ga", 0.5002, 0.3325, 0.5656], ["Ga", 0.6659, 0.6658, 0.5646], ["Ga", 0.8338, 0.0006, 0.564], ["Ga", 0.6674, 0.1661, 0.5658], ["Ga", 0.8323, 0.4994, 0.5641], ["Ga", 0.9986, 0.8317, 0.5644], ["Ga", 0.0005, 0.3328, 0.5656], ["N", 0.0, 0.5, 0.5506], ["N", 0.1667, 0.8333, 0.5506], ["N", 0.0, 0.0, 0.5506], ["N", 0.1667, 0.3333, 0.5506], ["N", 0.3333, 0.6667, 0.5506], ["N", 0.3333, 0.1667, 0.5506], ["N", 0.5, 0.5, 0.5506], ["N", 0.6667, 0.8333, 0.5506], ["N", 0.5, 0.0, 0.5506], ["N", 0.6667, 0.3333, 0.5506], ["N", 0.8333, 0.6667, 0.5506], ["N", 0.8333, 0.1667, 0.5506], ["Ga", 0.0, 0.5, 0.5072], ["Ga", 0.1667, 0.8333, 0.5072], ["Ga", 0.0, 0.0, 0.5072], ["Ga", 0.1667, 0.3333, 0.5072], ["Ga", 0.3333, 0.6667, 0.5072], ["Ga", 0.3333, 0.1667, 0.5072], ["Ga", 0.5, 0.5, 0.5072], ["Ga", 0.6667, 0.8333, 0.5072], ["Ga", 0.5, 0.0, 0.5072], ["Ga", 0.6667, 0.3333, 0.5072], ["Ga", 0.8333, 0.6667, 0.5072], ["Ga", 0.8333, 0.1667, 0.5072], ["N", 0.1667, 0.6667, 0.493], ["N", 0.3333, 1.0, 0.493], ["N", 0.1667, 0.1667, 0.493], ["N", 0.3333, 0.5, 0.493], ["N", 0.5, 0.8333, 0.493], ["N", 0.5, 0.3333, 0.493], ["N", 0.6667, 0.6667, 0.493], ["N", 0.8333, 1.0, 0.493], ["N", 0.6667, 0.1667, 0.493], ["N", 0.8333, 0.5, 0.493], ["N", 0.0, 0.8333, 0.493], ["N", 1.0, 0.3333, 0.493], ["Ga", 0.1667, 0.6667, 0.4496], ["Ga", 0.3333, 1.0, 0.4496], ["Ga", 0.1667, 0.1667, 0.4496], ["Ga", 0.3333, 0.5, 0.4496], ["Ga", 0.5, 0.8333, 0.4496], ["Ga", 0.5, 0.3333, 0.4496], ["Ga", 0.6667, 0.6667, 0.4496], ["Ga", 0.8333, 1.0, 0.4496], ["Ga", 0.6667, 0.1667, 0.4496], ["Ga", 0.8333, 0.5, 0.4496], ["Ga", 0.0, 0.8333, 0.4496], ["Ga", 1.0, 0.3333, 0.4496], ["N", 0.0, 0.5, 0.4354], ["N", 0.1667, 0.8333, 0.4354], ["N", 0.0, 0.0, 0.4354], ["N", 0.1667, 0.3333, 0.4354], ["N", 0.3333, 0.6667, 0.4354], ["N", 0.3333, 0.1667, 0.4354], ["N", 0.5, 0.5, 0.4354], ["N", 0.6667, 0.8333, 0.4354], ["N", 0.5, 0.0, 0.4354], ["N", 0.6667, 0.3333, 0.4354], ["N", 0.8333, 0.6667, 0.4354], ["N", 0.8333, 0.1667, 0.4354], ["Ga", 0.0, 0.5, 0.392], ["Ga", 0.1667, 0.8333, 0.392], ["Ga", 0.0, 0.0, 0.392], ["Ga", 0.1667, 0.3333, 0.392], ["Ga", 0.3333, 0.6667, 0.392], ["Ga", 0.3333, 0.1667, 0.392], ["Ga", 0.5, 0.5, 0.392], ["Ga", 0.6667, 0.8333, 0.392], ["Ga", 0.5, 0.0, 0.392], ["Ga", 0.6667, 0.3333, 0.392], ["Ga", 0.8333, 0.6667, 0.392], ["Ga", 0.8333, 0.1667, 0.392], ["N", 0.1667, 0.6667, 0.3778], ["N", 0.3333, 1.0, 0.3778], ["N", 0.1667, 0.1667, 0.3778], ["N", 0.3333, 0.5, 0.3778], ["N", 0.5, 0.8333, 0.3778], ["N", 0.5, 0.3333, 0.3778], ["N", 0.6667, 0.6667, 0.3778], ["N", 0.8333, 1.0, 0.3778], ["N", 0.6667, 0.1667, 0.3778], ["N", 0.8333, 0.5, 0.3778], ["N", 0.0, 0.8333, 0.3778], ["N", 1.0, 0.3333, 0.3778], ["H", 0.3333, 1.0, 0.3552], ["H", 0.1667, 0.1667, 0.3552], ["H", 0.3333, 0.5, 0.3552], ["H", 0.5, 0.8333, 0.3552], ["H", 0.6667, 0.6667, 0.3552], ["H", 0.6667, 0.1667, 0.3552], ["H", 0.8333, 0.5, 0.3552], ["H", 0.0, 0.8333, 0.3552], ["H", 1.0, 0.3333, 0.3552], ["Ga", 0.9911, 0.4939, 0.0023], ["Ga", 0.1722, 0.8282, 0.9986], ["Ga", 0.0112, 0.9959, 0.9979], ["Ga", 0.1727, 0.3406, 0.0013], ["Ga", 0.3443, 0.6647, 0.001], ["Ga", 0.3394, 0.1647, 1.0], ["Ga", 0.5036, 0.4959, 0.0016], ["Ga", 0.6726, 0.829, 0.002], ["Ga", 0.5113, 0.9932, 0.9966], ["Ga", 0.6695, 0.3344, 0.9974], ["Ga", 0.835, 0.6625, 0.0012], ["Ga", 0.8534, 0.1692, 0.9978], ["N", 0.1709, 0.6608, 0.0129], ["N", 0.3423, 0.9964, 0.0121], ["N", 0.1708, 0.1677, 0.0128], ["N", 0.3403, 0.5002, 0.0162], ["N", 0.5072, 0.8326, 0.0149], ["N", 0.5032, 0.328, 0.0147], ["N", 0.6691, 0.6627, 0.0154], ["N", 0.8432, 0.9974, 0.013], ["N", 0.677, 0.1662, 0.0099], ["N", 0.8279, 0.4962, 0.0162], ["N", 0.0058, 0.8297, 0.0138], ["N", 0.0042, 0.3345, 0.0155], ["Ga", 0.1673, 0.6661, 0.0571], ["Ga", 0.3349, 0.9993, 0.0565], ["Ga", 0.167, 0.1666, 0.057], ["Ga", 0.3342, 0.5001, 0.0585], ["Ga", 0.5007, 0.8338, 0.0579], ["Ga", 0.5009, 0.3325, 0.0576], ["Ga", 0.6668, 0.6658, 0.0582], ["Ga", 0.8353, 0.0003, 0.057], ["Ga", 0.6682, 0.1669, 0.0557], ["Ga", 0.8316, 0.4991, 0.0584], ["Ga", 0.0007, 0.8331, 0.0573], ["Ga", 0.0001, 0.3331, 0.0581], ["N", 0.0, 0.5, 0.0718], ["N", 0.1667, 0.8333, 0.0718], ["N", 0.0, 0.0, 0.0718], ["N", 0.1667, 0.3333, 0.0718], ["N", 0.3333, 0.6667, 0.0718], ["N", 0.3333, 0.1667, 0.0718], ["N", 0.5, 0.5, 0.0718], ["N", 0.6667, 0.8333, 0.0718], ["N", 0.5, 0.0, 0.0718], ["N", 0.6667, 0.3333, 0.0718], ["N", 0.8333, 0.6667, 0.0718], ["N", 0.8333, 0.1667, 0.0718], ["Ga", 0.0, 0.5, 0.1152], ["Ga", 0.1667, 0.8333, 0.1152], ["Ga", 0.0, 0.0, 0.1152], ["Ga", 0.1667, 0.3333, 0.1152], ["Ga", 0.3333, 0.6667, 0.1152], ["Ga", 0.3333, 0.1667, 0.1152], ["Ga", 0.5, 0.5, 0.1152], ["Ga", 0.6667, 0.8333, 0.1152], ["Ga", 0.5, 0.0, 0.1152], ["Ga", 0.6667, 0.3333, 0.1152], ["Ga", 0.8333, 0.6667, 0.1152], ["Ga", 0.8333, 0.1667, 0.1152], ["N", 0.1667, 0.6667, 0.1294], ["N", 0.3333, 1.0, 0.1294], ["N", 0.1667, 0.1667, 0.1294], ["N", 0.3333, 0.5, 0.1294], ["N", 0.5, 0.8333, 0.1294], ["N", 0.5, 0.3333, 0.1294], ["N", 0.6667, 0.6667, 0.1294], ["N", 0.8333, 1.0, 0.1294], ["N", 0.6667, 0.1667, 0.1294], ["N", 0.8333, 0.5, 0.1294], ["N", 0.0, 0.8333, 0.1294], ["N", 1.0, 0.3333, 0.1294], ["Ga", 0.1667, 0.6667, 0.1729], ["Ga", 0.3333, 1.0, 0.1729], ["Ga", 0.1667, 0.1667, 0.1729], ["Ga", 0.3333, 0.5, 0.1729], ["Ga", 0.5, 0.8333, 0.1729], ["Ga", 0.5, 0.3333, 0.1729], ["Ga", 0.6667, 0.6667, 0.1729], ["Ga", 0.8333, 1.0, 0.1729], ["Ga", 0.6667, 0.1667, 0.1729], ["Ga", 0.8333, 0.5, 0.1729], ["Ga", 0.0, 0.8333, 0.1729], ["Ga", 1.0, 0.3333, 0.1729], ["N", 0.0, 0.5, 0.1871], ["N", 0.1667, 0.8333, 0.1871], ["N", 0.0, 0.0, 0.1871], ["N", 0.1667, 0.3333, 0.1871], ["N", 0.3333, 0.6667, 0.1871], ["N", 0.3333, 0.1667, 0.1871], ["N", 0.5, 0.5, 0.1871], ["N", 0.6667, 0.8333, 0.1871], ["N", 0.5, 0.0, 0.1871], ["N", 0.6667, 0.3333, 0.1871], ["N", 0.8333, 0.6667, 0.1871], ["N", 0.8333, 0.1667, 0.1871], ["Ga", 0.0, 0.5, 0.2305], ["Ga", 0.1667, 0.8333, 0.2305], ["Ga", 0.0, 0.0, 0.2305], ["Ga", 0.1667, 0.3333, 0.2305], ["Ga", 0.3333, 0.6667, 0.2305], ["Ga", 0.3333, 0.1667, 0.2305], ["Ga", 0.5, 0.5, 0.2305], ["Ga", 0.6667, 0.8333, 0.2305], ["Ga", 0.5, 0.0, 0.2305], ["Ga", 0.6667, 0.3333, 0.2305], ["Ga", 0.8333, 0.6667, 0.2305], ["Ga", 0.8333, 0.1667, 0.2305], ["N", 0.1667, 0.6667, 0.2447], ["N", 0.3333, 1.0, 0.2447], ["N", 0.1667, 0.1667, 0.2447], ["N", 0.3333, 0.5, 0.2447], ["N", 0.5, 0.8333, 0.2447], ["N", 0.5, 0.3333, 0.2447], ["N", 0.6667, 0.6667, 0.2447], ["N", 0.8333, 1.0, 0.2447], ["N", 0.6667, 0.1667, 0.2447], ["N", 0.8333, 0.5, 0.2447], ["N", 0.0, 0.8333, 0.2447], ["N", 1.0, 0.3333, 0.2447], ["H", 0.3333, 1.0, 0.2673], ["H", 0.1667, 0.1667, 0.2673], ["H", 0.3333, 0.5, 0.2673], ["H", 0.5, 0.8333, 0.2673], ["H", 0.6667, 0.6667, 0.2673], ["H", 0.6667, 0.1667, 0.2673], ["H", 0.8333, 0.5, 0.2673], ["H", 0.0, 0.8333, 0.2673], ["H", 1.0, 0.3333, 0.2673], ["La", 0.4514, 0.0784, 0.9212], ["Be", 0.2152, 0.6589, 0.7631], ["O", 0.8533, 0.28, 0.8319], ["La", 0.7636, 0.598, 0.7636], ["O", 0.6408, 0.6579, 0.7081], ["O", 0.0094, 0.9934, 0.6604], ["Be", 0.6544, 0.0271, 0.7931], ["Be", 0.886, 0.1479, 0.8326], ["O", 0.1218, 0.7728, 0.8546], ["O", 0.4765, 0.4739, 0.9611], ["O", 0.8574, 0.0889, 0.8695], ["O", 0.4657, 0.0053, 0.738], ["O", 0.1906, 0.8549, 0.659], ["La", 0.1229, 0.3821, 0.7919], ["Be", 0.7902, 0.2295, 0.7496], ["La", 0.7851, 0.0187, 0.9259], ["Be", 0.6915, 0.8156, 0.7068], ["La", 0.9026, 0.7056, 0.8799], ["O", 0.7066, 0.6149, 0.8294], ["O", 0.8576, 0.5057, 0.8506], ["O", 0.5707, 0.857, 0.7089], ["Be", 0.625, 0.7125, 0.9037], ["Be", 0.5821, 0.9051, 0.6766], ["O", 0.1102, 0.4912, 0.705], ["O", 0.7828, 0.79, 0.9135], ["O", 0.3987, 0.1996, 0.7351], ["O", 0.7862, 0.0303, 0.8087], ["O", 0.3842, 0.9592, 0.8748], ["O", 0.6589, 0.1191, 0.9028], ["La", 0.4946, 0.699, 0.7917], ["O", 0.9536, 0.4769, 0.7982], ["O", 0.1907, 0.3962, 0.9619], ["La", 0.5398, 0.1747, 0.6988], ["O", 0.1634, 0.2062, 0.9216], ["Be", 0.9527, 0.4581, 0.8335], ["O", 0.0483, 0.1937, 0.8236], ["Be", 0.1513, 0.094, 0.6777], ["O", 0.711, 0.1973, 0.7802], ["O", 0.5433, 0.7227, 0.8441], ["O", 0.0634, 0.9857, 0.9572], ["Be", 0.337, 0.3404, 0.6777], ["O", 0.7187, 0.1417, 0.7217], ["Be", 0.1263, 0.5633, 0.6758], ["O", 0.989, 0.5368, 0.6604], ["Be", 0.8077, 0.3328, 0.8028], ["O", 0.6845, 0.3825, 0.8032], ["O", 0.3331, 0.3617, 0.7136], ["La", 0.0439, 0.0035, 0.7946], ["Be", 0.7855, 0.9544, 0.7764], ["O", 0.4429, 0.1438, 0.7899], ["La", 0.0047, 0.7663, 0.6926], ["O", 0.8674, 0.5162, 0.7112], ["O", 0.243, 0.2618, 0.7646], ["O", 0.6757, 0.8131, 0.9606], ["Be", 0.3558, 0.5023, 0.9494], ["O", 0.817, 0.6539, 0.96], ["La", 0.1413, 0.5837, 0.9371], ["Be", 0.0772, 0.7974, 0.7589], ["Be", 0.5065, 0.3612, 0.9467], ["Be", 0.3121, 0.8949, 0.7338], ["O", 0.283, 0.6657, 0.6626], ["O", 0.3121, 0.6044, 0.7546], ["Be", 0.1325, 0.6449, 0.8628], ["O", 0.1744, 0.8136, 0.9577], ["O", 0.2171, 0.6874, 0.7964], ["Be", 0.7599, 0.7426, 0.9468], ["Be", 0.3033, 0.8268, 0.6744], ["O", 0.5777, 0.3667, 0.8564], ["Be", 0.2259, 0.8456, 0.884], ["Be", 0.0506, 0.6347, 0.791], ["Be", 0.8043, 0.7709, 0.8195], ["O", 0.0073, 0.7512, 0.7909], ["O", 0.7879, 0.6192, 0.6633], ["O", 0.2943, 0.3166, 0.8697], ["Be", 0.6425, 0.5857, 0.6792], ["O", 0.6838, 0.8674, 0.6599], ["Be", 0.7097, 0.4627, 0.836], ["La", 0.0844, 0.0981, 0.8698], ["Be", 0.6123, 0.6369, 0.8514], ["Be", 0.3137, 0.3311, 0.9065], ["Be", 0.1107, 0.8865, 0.9403], ["Be", 0.25, 0.2001, 0.7311], ["Be", 0.9596, 0.968, 0.7299], ["O", 0.4807, 0.9571, 0.6644], ["O", 0.5519, 0.7985, 0.9096], ["O", 0.1193, 0.0907, 0.712], ["O", 0.1395, 0.8986, 0.906], ["Be", 0.3872, 0.0825, 0.7581], ["O", 0.6398, 0.9307, 0.7641], ["La", 0.2957, 0.9145, 0.8186], ["O", 0.0317, 0.3555, 0.9132], ["O", 0.7669, 0.7966, 0.7868], ["La", 0.8474, 0.3344, 0.8875], ["O", 0.937, 0.4832, 0.9634], ["O", 0.3367, 0.4823, 0.915], ["Be", 0.0775, 0.2866, 0.9386], ["O", 0.5258, 0.4905, 0.7644], ["O", 0.1948, 0.3337, 0.6651], ["La", 0.376, 0.5938, 0.7075], ["O", 0.3426, 0.174, 0.9582], ["O", 0.2222, 0.6901, 0.8911], ["O", 0.5304, 0.9554, 0.9557], ["La", 0.6022, 0.9513, 0.8611], ["O", 0.2352, 0.9284, 0.7594], ["O", 0.8671, 0.1342, 0.6636], ["O", 0.2224, 0.0785, 0.8299], ["O", 0.3808, 0.6639, 0.9596], ["Be", 0.6004, 0.9799, 0.7345], ["O", 0.7004, 0.3395, 0.6642], ["La", 0.9946, 0.238, 0.7068], ["Be", 0.8527, 0.982, 0.6714], ["O", 0.9287, 0.1724, 0.9597], ["O", 0.8655, 0.5294, 0.9128], ["Be", 0.4011, 0.3636, 0.7492], ["O", 0.4914, 0.4836, 0.6646], ["O", 0.9423, 0.3482, 0.7459], ["O", 0.4646, 0.3245, 0.9122], ["O", 0.2568, 0.805, 0.7071], ["O", 0.3124, 0.1794, 0.6659], ["O", 0.0751, 0.6421, 0.7501], ["Be", 0.8177, 0.5077, 0.9472], ["Be", 0.5432, 0.4171, 0.8851], ["Be", 0.191, 0.1294, 0.9466], ["O", 0.9727, 0.8295, 0.7393], ["La", 0.3973, 0.3063, 0.8209], ["La", 0.316, 0.5411, 0.869], ["O", 0.3358, 0.4833, 0.8154], ["O", 0.5171, 0.9409, 0.8133], ["O", 0.6506, 0.3624, 0.9565], ["Be", 0.994, 0.4991, 0.7286], ["O", 0.918, 0.8767, 0.8396], ["O", 0.8465, 0.9317, 0.7044], ["Be", 0.5152, 0.7999, 0.9459], ["Be", 0.5977, 0.2342, 0.7903], ["Be", 0.8318, 0.4767, 0.6771], ["O", 0.0963, 0.5055, 0.8489], ["O", 0.9272, 0.0446, 0.7562], ["O", 0.5919, 0.5821, 0.8835]]}, "structure_after_r2scan": {"lattice_angstrom": [[9.567, 5.524, 0.0], [-9.567, 5.524, 0.0], [0.0, 0.0, 45.076]], "sites_fractional": [["Ga", 0.9952, 0.5062, 0.6204], ["Ga", 0.1668, 0.8368, 0.6201], ["Ga", 0.0017, 0.0012, 0.6195], ["Ga", 0.1651, 0.3306, 0.6248], ["Ga", 0.3238, 0.6647, 0.6216], ["Ga", 0.3316, 0.1709, 0.6246], ["Ga", 0.4971, 0.5003, 0.6232], ["Ga", 0.6664, 0.8366, 0.6198], ["Ga", 0.4962, 0.9967, 0.622], ["Ga", 0.6696, 0.3359, 0.6242], ["Ga", 0.8237, 0.6611, 0.6218], ["Ga", 0.8359, 0.1655, 0.6243], ["N", 0.1633, 0.6689, 0.6061], ["N", 0.3359, 0.0076, 0.6082], ["N", 0.1686, 0.1695, 0.6075], ["N", 0.3295, 0.4993, 0.6094], ["N", 0.4942, 0.8298, 0.6079], ["N", 0.5009, 0.3345, 0.6097], ["N", 0.6611, 0.6664, 0.6079], ["N", 0.8346, 0.0019, 0.6065], ["N", 0.6668, 0.1654, 0.6102], ["N", 0.8272, 0.499, 0.6068], ["N", 0.9939, 0.8285, 0.6082], ["N", 0.0006, 0.3369, 0.61], ["Ga", 0.1664, 0.6668, 0.5638], ["Ga", 0.3344, 0.0023, 0.5649], ["Ga", 0.168, 0.1679, 0.5647], ["Ga", 0.3326, 0.4995, 0.5655], ["Ga", 0.4988, 0.8327, 0.5646], ["Ga", 0.5002, 0.3331, 0.5658], ["Ga", 0.6657, 0.6662, 0.5647], ["Ga", 0.8338, 0.001, 0.5641], ["Ga", 0.6672, 0.167, 0.5659], ["Ga", 0.8321, 0.4996, 0.5642], ["Ga", 0.9987, 0.8321, 0.5646], ["Ga", 0.0005, 0.3333, 0.5658], ["N", 0.0, 0.5, 0.5506], ["N", 0.1667, 0.8333, 0.5506], ["N", 0.0, 0.0, 0.5506], ["N", 0.1667, 0.3333, 0.5506], ["N", 0.3333, 0.6667, 0.5506], ["N", 0.3333, 0.1667, 0.5506], ["N", 0.5, 0.5, 0.5506], ["N", 0.6667, 0.8333, 0.5506], ["N", 0.5, 0.0, 0.5506], ["N", 0.6667, 0.3333, 0.5506], ["N", 0.8333, 0.6667, 0.5506], ["N", 0.8333, 0.1667, 0.5506], ["Ga", 0.0, 0.5, 0.5072], ["Ga", 0.1667, 0.8333, 0.5072], ["Ga", 0.0, 0.0, 0.5072], ["Ga", 0.1667, 0.3333, 0.5072], ["Ga", 0.3333, 0.6667, 0.5072], ["Ga", 0.3333, 0.1667, 0.5072], ["Ga", 0.5, 0.5, 0.5072], ["Ga", 0.6667, 0.8333, 0.5072], ["Ga", 0.5, 0.0, 0.5072], ["Ga", 0.6667, 0.3333, 0.5072], ["Ga", 0.8333, 0.6667, 0.5072], ["Ga", 0.8333, 0.1667, 0.5072], ["N", 0.1667, 0.6667, 0.493], ["N", 0.3333, 1.0, 0.493], ["N", 0.1667, 0.1667, 0.493], ["N", 0.3333, 0.5, 0.493], ["N", 0.5, 0.8333, 0.493], ["N", 0.5, 0.3333, 0.493], ["N", 0.6667, 0.6667, 0.493], ["N", 0.8333, 1.0, 0.493], ["N", 0.6667, 0.1667, 0.493], ["N", 0.8333, 0.5, 0.493], ["N", 0.0, 0.8333, 0.493], ["N", 1.0, 0.3333, 0.493], ["Ga", 0.1667, 0.6667, 0.4496], ["Ga", 0.3333, 1.0, 0.4496], ["Ga", 0.1667, 0.1667, 0.4496], ["Ga", 0.3333, 0.5, 0.4496], ["Ga", 0.5, 0.8333, 0.4496], ["Ga", 0.5, 0.3333, 0.4496], ["Ga", 0.6667, 0.6667, 0.4496], ["Ga", 0.8333, 1.0, 0.4496], ["Ga", 0.6667, 0.1667, 0.4496], ["Ga", 0.8333, 0.5, 0.4496], ["Ga", 0.0, 0.8333, 0.4496], ["Ga", 1.0, 0.3333, 0.4496], ["N", 0.0, 0.5, 0.4354], ["N", 0.1667, 0.8333, 0.4354], ["N", 0.0, 0.0, 0.4354], ["N", 0.1667, 0.3333, 0.4354], ["N", 0.3333, 0.6667, 0.4354], ["N", 0.3333, 0.1667, 0.4354], ["N", 0.5, 0.5, 0.4354], ["N", 0.6667, 0.8333, 0.4354], ["N", 0.5, 0.0, 0.4354], ["N", 0.6667, 0.3333, 0.4354], ["N", 0.8333, 0.6667, 0.4354], ["N", 0.8333, 0.1667, 0.4354], ["Ga", 0.0, 0.5, 0.392], ["Ga", 0.1667, 0.8333, 0.392], ["Ga", 0.0, 0.0, 0.392], ["Ga", 0.1667, 0.3333, 0.392], ["Ga", 0.3333, 0.6667, 0.392], ["Ga", 0.3333, 0.1667, 0.392], ["Ga", 0.5, 0.5, 0.392], ["Ga", 0.6667, 0.8333, 0.392], ["Ga", 0.5, 0.0, 0.392], ["Ga", 0.6667, 0.3333, 0.392], ["Ga", 0.8333, 0.6667, 0.392], ["Ga", 0.8333, 0.1667, 0.392], ["N", 0.1667, 0.6667, 0.3778], ["N", 0.3333, 1.0, 0.3778], ["N", 0.1667, 0.1667, 0.3778], ["N", 0.3333, 0.5, 0.3778], ["N", 0.5, 0.8333, 0.3778], ["N", 0.5, 0.3333, 0.3778], ["N", 0.6667, 0.6667, 0.3778], ["N", 0.8333, 1.0, 0.3778], ["N", 0.6667, 0.1667, 0.3778], ["N", 0.8333, 0.5, 0.3778], ["N", 0.0, 0.8333, 0.3778], ["N", 1.0, 0.3333, 0.3778], ["H", 0.3333, 1.0, 0.3552], ["H", 0.1667, 0.1667, 0.3552], ["H", 0.3333, 0.5, 0.3552], ["H", 0.5, 0.8333, 0.3552], ["H", 0.6667, 0.6667, 0.3552], ["H", 0.6667, 0.1667, 0.3552], ["H", 0.8333, 0.5, 0.3552], ["H", 0.0, 0.8333, 0.3552], ["H", 1.0, 0.3333, 0.3552], ["Ga", 0.989, 0.4969, 0.0029], ["Ga", 0.169, 0.8306, 0.999], ["Ga", 0.0059, 0.9974, 0.998], ["Ga", 0.1689, 0.3422, 0.0017], ["Ga", 0.3412, 0.6676, 0.0016], ["Ga", 0.3338, 0.1647, 0.9996], ["Ga", 0.5004, 0.4982, 0.0017], ["Ga", 0.6694, 0.8316, 0.0021], ["Ga", 0.5071, 0.9958, 0.9971], ["Ga", 0.6677, 0.3396, 0.9971], ["Ga", 0.8328, 0.6664, 0.0012], ["Ga", 0.8496, 0.171, 0.9987], ["N", 0.1685, 0.6634, 0.0134], ["N", 0.3393, 0.9984, 0.0126], ["N", 0.1671, 0.1691, 0.013], ["N", 0.3379, 0.5022, 0.0163], ["N", 0.5049, 0.8354, 0.0152], ["N", 0.4995, 0.3293, 0.0142], ["N", 0.6664, 0.6648, 0.0154], ["N", 0.8398, 0.9993, 0.0136], ["N", 0.6742, 0.17, 0.01], ["N", 0.8251, 0.4995, 0.0164], ["N", 0.0034, 0.8323, 0.0141], ["N", 0.0011, 0.3368, 0.0159], ["Ga", 0.1671, 0.6665, 0.0572], ["Ga", 0.3347, 0.9997, 0.0565], ["Ga", 0.1665, 0.1667, 0.0569], ["Ga", 0.334, 0.5004, 0.0585], ["Ga", 0.5006, 0.8342, 0.058], ["Ga", 0.5003, 0.3326, 0.0572], ["Ga", 0.6666, 0.6661, 0.0581], ["Ga", 0.835, 0.0003, 0.0571], ["Ga", 0.6679, 0.1677, 0.0556], ["Ga", 0.8311, 0.4996, 0.0584], ["Ga", 0.0004, 0.8334, 0.0573], ["Ga", 0.9998, 0.3334, 0.0583], ["N", 0.0, 0.5, 0.0718], ["N", 0.1667, 0.8333, 0.0718], ["N", 0.0, 0.0, 0.0718], ["N", 0.1667, 0.3333, 0.0718], ["N", 0.3333, 0.6667, 0.0718], ["N", 0.3333, 0.1667, 0.0718], ["N", 0.5, 0.5, 0.0718], ["N", 0.6667, 0.8333, 0.0718], ["N", 0.5, 0.0, 0.0718], ["N", 0.6667, 0.3333, 0.0718], ["N", 0.8333, 0.6667, 0.0718], ["N", 0.8333, 0.1667, 0.0718], ["Ga", 0.0, 0.5, 0.1152], ["Ga", 0.1667, 0.8333, 0.1152], ["Ga", 0.0, 0.0, 0.1152], ["Ga", 0.1667, 0.3333, 0.1152], ["Ga", 0.3333, 0.6667, 0.1152], ["Ga", 0.3333, 0.1667, 0.1152], ["Ga", 0.5, 0.5, 0.1152], ["Ga", 0.6667, 0.8333, 0.1152], ["Ga", 0.5, 0.0, 0.1152], ["Ga", 0.6667, 0.3333, 0.1152], ["Ga", 0.8333, 0.6667, 0.1152], ["Ga", 0.8333, 0.1667, 0.1152], ["N", 0.1667, 0.6667, 0.1294], ["N", 0.3333, 1.0, 0.1294], ["N", 0.1667, 0.1667, 0.1294], ["N", 0.3333, 0.5, 0.1294], ["N", 0.5, 0.8333, 0.1294], ["N", 0.5, 0.3333, 0.1294], ["N", 0.6667, 0.6667, 0.1294], ["N", 0.8333, 1.0, 0.1294], ["N", 0.6667, 0.1667, 0.1294], ["N", 0.8333, 0.5, 0.1294], ["N", 0.0, 0.8333, 0.1294], ["N", 1.0, 0.3333, 0.1294], ["Ga", 0.1667, 0.6667, 0.1729], ["Ga", 0.3333, 1.0, 0.1729], ["Ga", 0.1667, 0.1667, 0.1729], ["Ga", 0.3333, 0.5, 0.1729], ["Ga", 0.5, 0.8333, 0.1729], ["Ga", 0.5, 0.3333, 0.1729], ["Ga", 0.6667, 0.6667, 0.1729], ["Ga", 0.8333, 1.0, 0.1729], ["Ga", 0.6667, 0.1667, 0.1729], ["Ga", 0.8333, 0.5, 0.1729], ["Ga", 0.0, 0.8333, 0.1729], ["Ga", 1.0, 0.3333, 0.1729], ["N", 0.0, 0.5, 0.1871], ["N", 0.1667, 0.8333, 0.1871], ["N", 0.0, 0.0, 0.1871], ["N", 0.1667, 0.3333, 0.1871], ["N", 0.3333, 0.6667, 0.1871], ["N", 0.3333, 0.1667, 0.1871], ["N", 0.5, 0.5, 0.1871], ["N", 0.6667, 0.8333, 0.1871], ["N", 0.5, 0.0, 0.1871], ["N", 0.6667, 0.3333, 0.1871], ["N", 0.8333, 0.6667, 0.1871], ["N", 0.8333, 0.1667, 0.1871], ["Ga", 0.0, 0.5, 0.2305], ["Ga", 0.1667, 0.8333, 0.2305], ["Ga", 0.0, 0.0, 0.2305], ["Ga", 0.1667, 0.3333, 0.2305], ["Ga", 0.3333, 0.6667, 0.2305], ["Ga", 0.3333, 0.1667, 0.2305], ["Ga", 0.5, 0.5, 0.2305], ["Ga", 0.6667, 0.8333, 0.2305], ["Ga", 0.5, 0.0, 0.2305], ["Ga", 0.6667, 0.3333, 0.2305], ["Ga", 0.8333, 0.6667, 0.2305], ["Ga", 0.8333, 0.1667, 0.2305], ["N", 0.1667, 0.6667, 0.2447], ["N", 0.3333, 1.0, 0.2447], ["N", 0.1667, 0.1667, 0.2447], ["N", 0.3333, 0.5, 0.2447], ["N", 0.5, 0.8333, 0.2447], ["N", 0.5, 0.3333, 0.2447], ["N", 0.6667, 0.6667, 0.2447], ["N", 0.8333, 1.0, 0.2447], ["N", 0.6667, 0.1667, 0.2447], ["N", 0.8333, 0.5, 0.2447], ["N", 0.0, 0.8333, 0.2447], ["N", 1.0, 0.3333, 0.2447], ["H", 0.3333, 1.0, 0.2673], ["H", 0.1667, 0.1667, 0.2673], ["H", 0.3333, 0.5, 0.2673], ["H", 0.5, 0.8333, 0.2673], ["H", 0.6667, 0.6667, 0.2673], ["H", 0.6667, 0.1667, 0.2673], ["H", 0.8333, 0.5, 0.2673], ["H", 0.0, 0.8333, 0.2673], ["H", 1.0, 0.3333, 0.2673], ["La", 0.4374, 0.087, 0.9212], ["Be", 0.2084, 0.6789, 0.7643], ["O", 0.84, 0.2952, 0.8317], ["La", 0.7545, 0.6239, 0.761], ["O", 0.6536, 0.6738, 0.7092], ["O", 0.0104, 0.0103, 0.6603], ["Be", 0.6483, 0.0468, 0.7927], ["Be", 0.8783, 0.167, 0.8323], ["O", 0.1141, 0.7848, 0.8549], ["O", 0.4725, 0.4822, 0.9612], ["O", 0.8515, 0.1081, 0.8694], ["O", 0.4683, 0.0186, 0.737], ["O", 0.1908, 0.86, 0.6598], ["La", 0.1132, 0.412, 0.7948], ["Be", 0.783, 0.2492, 0.7499], ["La", 0.7753, 0.0296, 0.9262], ["Be", 0.6962, 0.8297, 0.7062], ["La", 0.894, 0.7172, 0.8792], ["O", 0.6999, 0.6343, 0.8302], ["O", 0.8405, 0.5165, 0.8513], ["O", 0.5781, 0.8737, 0.7087], ["Be", 0.6133, 0.7208, 0.9036], ["Be", 0.588, 0.9177, 0.6761], ["O", 0.1062, 0.5044, 0.7055], ["O", 0.7718, 0.7953, 0.913], ["O", 0.376, 0.1859, 0.7308], ["O", 0.7809, 0.0501, 0.8084], ["O", 0.3766, 0.972, 0.8737], ["O", 0.6511, 0.133, 0.9039], ["La", 0.4903, 0.7236, 0.7929], ["O", 0.9404, 0.4966, 0.7993], ["O", 0.1836, 0.4013, 0.963], ["La", 0.5205, 0.1761, 0.6965], ["O", 0.1555, 0.2123, 0.9223], ["Be", 0.9382, 0.4735, 0.8343], ["O", 0.0426, 0.2167, 0.8245], ["Be", 0.1506, 0.1444, 0.6763], ["O", 0.7017, 0.2152, 0.78], ["O", 0.5424, 0.7477, 0.8447], ["O", 0.046, 0.9828, 0.9571], ["Be", 0.3482, 0.3611, 0.679], ["O", 0.7211, 0.1587, 0.7221], ["Be", 0.1207, 0.574, 0.6761], ["O", 0.9849, 0.5453, 0.6602], ["Be", 0.7948, 0.3514, 0.8027], ["O", 0.6709, 0.3997, 0.8019], ["O", 0.3438, 0.3914, 0.7146], ["La", 0.034, 0.0197, 0.7947], ["Be", 0.7809, 0.9747, 0.776], ["O", 0.4322, 0.1596, 0.7873], ["La", 1.0, 0.794, 0.6914], ["O", 0.8688, 0.5415, 0.7111], ["O", 0.2474, 0.2904, 0.7646], ["O", 0.6736, 0.8221, 0.961], ["Be", 0.3486, 0.5102, 0.9504], ["O", 0.8142, 0.6638, 0.96], ["La", 0.1347, 0.59, 0.9367], ["Be", 0.0757, 0.8141, 0.7585], ["Be", 0.5253, 0.3942, 0.9444], ["Be", 0.3181, 0.9014, 0.7331], ["O", 0.278, 0.6679, 0.662], ["O", 0.3064, 0.6255, 0.7555], ["Be", 0.1258, 0.6571, 0.8629], ["O", 0.1653, 0.815, 0.9583], ["O", 0.2047, 0.6977, 0.798], ["Be", 0.7578, 0.754, 0.9466], ["Be", 0.3045, 0.8314, 0.674], ["O", 0.5597, 0.3776, 0.8542], ["Be", 0.219, 0.8582, 0.8837], ["Be", 0.0397, 0.6525, 0.7915], ["Be", 0.798, 0.7889, 0.8198], ["O", 0.0052, 0.7749, 0.7909], ["O", 0.7879, 0.6333, 0.663], ["O", 0.3095, 0.3388, 0.8716], ["Be", 0.644, 0.6009, 0.6795], ["O", 0.6848, 0.8705, 0.6602], ["Be", 0.6949, 0.4766, 0.8356], ["La", 0.0792, 0.12, 0.8691], ["Be", 0.6037, 0.6538, 0.8516], ["Be", 0.3053, 0.3412, 0.9088], ["Be", 0.1032, 0.8894, 0.9409], ["Be", 0.2547, 0.2238, 0.7309], ["Be", 0.9649, 0.9948, 0.7294], ["O", 0.4796, 0.9593, 0.6638], ["O", 0.5417, 0.8076, 0.9104], ["O", 0.1153, 0.1239, 0.7119], ["O", 0.1401, 0.9128, 0.9069], ["Be", 0.38, 0.0889, 0.756], ["O", 0.6358, 0.9488, 0.7642], ["La", 0.2874, 0.9326, 0.8186], ["O", 0.0161, 0.3542, 0.9147], ["O", 0.765, 0.8182, 0.787], ["La", 0.8406, 0.3461, 0.8876], ["O", 0.9361, 0.4933, 0.9644], ["O", 0.3225, 0.4903, 0.9165], ["Be", 0.0694, 0.2911, 0.9396], ["O", 0.515, 0.5281, 0.7657], ["O", 0.1851, 0.3126, 0.6657], ["La", 0.3709, 0.6242, 0.7087], ["O", 0.3196, 0.1548, 0.9585], ["O", 0.2179, 0.7039, 0.891], ["O", 0.5225, 0.9616, 0.9563], ["La", 0.5981, 0.9744, 0.8603], ["O", 0.2383, 0.9294, 0.7586], ["O", 0.8562, 0.1393, 0.6638], ["O", 0.2151, 0.0987, 0.8294], ["O", 0.3755, 0.6706, 0.9604], ["Be", 0.6041, 0.999, 0.7339], ["O", 0.698, 0.354, 0.6651], ["La", 0.9747, 0.2485, 0.7088], ["Be", 0.8554, 0.9952, 0.6709], ["O", 0.9232, 0.1737, 0.9608], ["O", 0.8816, 0.5515, 0.9136], ["Be", 0.3831, 0.4138, 0.7503], ["O", 0.4922, 0.5, 0.665], ["O", 0.9341, 0.3697, 0.7472], ["O", 0.4586, 0.3355, 0.9132], ["O", 0.2711, 0.8053, 0.7073], ["O", 0.3233, 0.1952, 0.6665], ["O", 0.0682, 0.6576, 0.7511], ["Be", 0.8242, 0.5242, 0.9472], ["Be", 0.4945, 0.4098, 0.8812], ["Be", 0.1751, 0.1245, 0.9462], ["O", 0.9793, 0.8565, 0.7389], ["La", 0.3911, 0.3266, 0.8172], ["La", 0.3177, 0.5628, 0.8705], ["O", 0.3285, 0.506, 0.8172], ["O", 0.5102, 0.9618, 0.8127], ["O", 0.6539, 0.3788, 0.9564], ["Be", 0.9892, 0.5195, 0.729], ["O", 0.9126, 0.8957, 0.84], ["O", 0.85, 0.9469, 0.704], ["Be", 0.5057, 0.8081, 0.946], ["Be", 0.5865, 0.2512, 0.7886], ["Be", 0.8305, 0.4946, 0.6773], ["O", 0.0815, 0.5145, 0.8498], ["O", 0.9219, 0.0651, 0.7557], ["O", 0.5687, 0.5902, 0.8828]]}, "definitions": "The barrier for holes is the channel's valence edge less the insulator's, and that for electrons is the insulator's conduction edge less the channel's. By our own rule, the glass's valence edge passes over one filled level for every 20 anions, which in oxides usually puts it 0.2 to 0.7 eV under the highest, and with nitrogen can put it further. Its conduction edge passes over up to as many empty levels that are spread over fewer than ten atoms.", "run_times": ["r²SCAN and HSE06 on the channel's crystal (4 atoms): 11 s on 16 vCPUs (Intel Xeon).", "melt, quench and vibrations of the glass with PET-MAD, 6 runs (129 atoms): 2,774 to 3,009 s each on 4 vCPUs (AMD EPYC).", "r²SCAN relaxation of the glass in the DFT code, 6 runs (129 atoms): 213 to 464 s each on 16 vCPUs (AMD EPYC, Intel Xeon).", "levels of the glass in the DFT code, once with HSE06 and twice with dielectric-dependent PBE0, 6 runs (129 atoms): 229 to 921 s each on 16 vCPUs (AMD EPYC, Intel Xeon).", "melt and quench of the insulator on the channel with PET-MAD, 10 runs (306 atoms): 874 to 2,313 s each on 16 vCPUs (AMD EPYC, Intel Xeon).", "r²SCAN relaxation of the stack in the DFT code, 10 runs (396 atoms): 317 to 1,537 s each on 16 vCPUs (AMD EPYC, Intel Xeon)."]}